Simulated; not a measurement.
{"formula": "Cu3As0.25Fe0.75S4", "space_group": "I-42m", "property": "random alloy", "of": {"alloy": "Cu3As1-xFexS4", "x": 0.75}, "method": {"name": "r²SCAN on a special quasirandom cell of 128 atoms, at 0 K and without the entropy of mixing", "program": "The DFT code, and icet 4.0 for the arrangement", "known_error": "We have no test on such alloys, and in our tests on eight alloys of two metals, the mixing energy missed the measured or fitted one by 17 meV per atom on average, and by 48 in Cu–Au."}, "notes": ["In our tests two codes' mixing energies differed by up to 1.3 meV per atom, which here would be 0.06 eV in the interaction parameter.", "In our tests on metals, r²SCAN made strong magnets' moments 14% too large on average, and gave moments to many that have no magnetic order, which can also shift a mixing energy.", "Without a U, r²SCAN's gap in a compound with moments on an open d shell can be several times too narrow, or missing.", "The cell holds only 4 As atoms, so it is a rough stand-in for a random alloy.", "The distances are means over each shared site's 4 nearest atoms."], "values": {"mixing_energy_meV_per_atom": -1.5, "interaction_parameter_eV_per_shared_site": -0.065, "formation_energy_eV_per_atom": -0.381, "net_spin_moment_μB_per_atom": 0.28, "mean_sizes_of_spin_moments_in_atomic_spheres_μB": {"Cu": 0.12, "Fe": 3.28}, "density_g_per_cm3": 4.44, "volume_Å3_per_atom": 17.75, "volume_above_vegards_law_percent": 0.0, "mean_nearest_neighbour_distances_Å": {"As–S": 2.26, "Fe–S": 2.24}}, "structure": {"cell": {"a": 5.226, "c": 10.396}, "sites": [["Cu", "2a", 0, 0, 0], ["Cu", "4d", 0, 0.5, 0.25], [{"As": 0.25, "Fe": 0.75}, "2b", 0, 0, 0.5], ["S", "8i", 0.2522, 0.2522, 0.1246]], "relaxed_in": "r²SCAN", "starting_structure": "one between the relaxed Cu3AsS4 and Cu3FeS4, both begun in the structure of Cu3AsS4, which is a calculated one from the Materials Cloud three-dimensional crystals database, as copied in the data set Massive Atomic Diversity"}, "ground_state": {"method": "r²SCAN", "program": "dft", "energy_above_hull_meV_per_atom": 8}, "notes_on_the_results": {"notes": ["Among measured and predicted phases the hull is of CuS (R-3m), CuFeS2 (I-42d), Cu9As4S12 (R3) and S, and lies 10 meV per atom below the end members in this structure, from which the mixing energy is taken.", "The mixing energy takes the end members on the cell's own k-points, and would be −1.3 meV per atom with them on their usual meshes. In our tests on small cells of metals, the k-points left errors of up to 4 meV per atom in the mixing energy.", "The cell's spins were started in the ferromagnetic order that was found for Cu3FeS4. No other start was tried, so a lower state may exist, and a real alloy's spins may be disordered. The mixing energy is taken from each end member's own lowest state, which for Cu3AsS4 has no moments.", "The structure is the supercell's average, in Cu3AsS4's symmetry, and the atoms lie up to 0.06 Å from its sites. A learned potential took the relaxation's first steps, and DFT finished it.", "The formation energy is relative to fcc Cu, ferromagnetic bcc Fe, black As (not its usual form) and orthorhombic S₈.", "The CuS on the hull lies 8 meV per atom below a measured form, which is in space group P6_3/mmc (COD 9009723)."]}, "run_times": {"this_property": ["r²SCAN single point, 6 runs (8 atoms): from 9 s (245 k-points, light settings) to 17 s (75 k-points, spin-polarised) on 4 vCPUs, summing to 75 s.", "r²SCAN relaxation (8 atoms, 245 k-points, 5 steps): 10 s on 4 vCPUs (AMD EPYC 9R45).", "r²SCAN single point with band energies, 2 runs (8 atoms, 400 k-points): 16 s (bands at 14 k-points) and 31 s (bands at 153 k-points) on 4 vCPUs (AMD EPYC).", "r²SCAN single point with band energies (8 atoms, 400 k-points, bands at 463 k-points): 16 s on 16 vCPUs (AMD EPYC).", "The learned potential PET-OMat, first guess at the structure, which DFT may not use (8 atoms): 12 s on 4 vCPUs (Intel Xeon).", "r²SCAN single point, 10 runs: from 9 s (8 atoms, 245 k-points, light settings) to 36 s (8 atoms, 600 k-points, spin-polarised) on 4 vCPUs (AMD EPYC), summing to 3.1 min.", "r²SCAN single point, 6 runs: from 16 s (16 atoms, 128 k-points, spin-polarised, light settings) to 51 s (8 atoms, 768 k-points, spin-polarised) on 16 vCPUs (AMD EPYC), summing to 2.9 min.", "r²SCAN single point (128 atoms, 48 k-points, spin-polarised): 16 min on 32 vCPUs (Intel Xeon).", "r²SCAN relaxation, 4 runs (spin-polarised): from 13 s (8 atoms, 245 k-points, 5 steps) to 53 s (16 atoms, 300 k-points, 4 steps) on 16 vCPUs (AMD EPYC), summing to 1.8 min.", "r²SCAN relaxation (8 atoms, 245 k-points, 6 steps): 23 s on 4 vCPUs (AMD EPYC).", "r²SCAN relaxation (128 atoms, 3×3×3 k-mesh, spin-polarised, 5 steps): 11 min on 32 vCPUs (AMD EPYC).", "r²SCAN single point with band energies (8 atoms, 600 k-points, bands at 153 k-points, spin-polarised): 21 s on 16 vCPUs (AMD EPYC).", "r²SCAN single point with band energies, 2 runs (8 atoms, 600 k-points, spin-polarised): 35 s (bands at 11 k-points) and 39 s (bands at 15 k-points) on 4 vCPUs (AMD EPYC).", "The learned potential PET-OMat, relaxations of the shaken end members, with the choice of their supercell (128 atoms): 41 s on 4 vCPUs (AMD EPYC).", "icet and the learned potential PET-OMat, search for a special quasirandom structure, and its relaxation to start DFT from (128 atoms): 33 s on 4 vCPUs (AMD EPYC).", "Together these used 16 vCPU-hours.", "Its runs, timed or not, include those on its pure end members."]}}